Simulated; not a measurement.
{"formula": "MgFe2O4", "space_group": "Cmcm", "property": "surface energy and band edges", "of": {"face": "(1 3 0)", "termination": "O, with Mg at 0.10 Å beneath it as cut"}, "method": {"name": "r²SCAN+U (U = 2.5 eV on Fe) on a slab, with HSE06 for the band edges that are marked so", "program": "dft", "known_error": "Magnets with a gap are untested, and on ten faces of other crystals ionisation energies were on average 0.8 eV too low in r²SCAN and 0.4 eV off in HSE06, and up to 1.7 and 1.1 too low. No slab in those tests had a U."}, "notes": ["The slab was started in the crystal's magnetic order, and no other was tried at the face.", "The band edges are the crystal's own, and leave out the face's states in the gap.", "The moments are sizes, for each element's outermost atoms, however deep those lie. Each is within a sphere whose radius is about 0.4 of its atom's shortest bond, so a change in that bond at the face changes the value by that alone.", "The cut breaks 12.6 Fe–O (2.02 to 2.06 Å) and 9.4 Mg–O (2.05 to 2.24 Å) bonds per nm², for the two new faces together.", "With a U, the d or f electrons at a face may have several states, and no other was sought.", "The slab is bare and stoichiometric. A learned potential (PET-OMat) chose its cut and starting positions, from which r²SCAN+U relaxed it, with its middle held. A reconstruction may have been missed.", "The remaining notes are on the crystal's structure and ground state.", "In our tests on oxides, the gap in r²SCAN with a U missed measured ones by 0.5 eV on average, and was about as often too wide as too narrow.", "r²SCAN+U can choose the wrong magnetic order, or give one to a crystal that really has none."], "values": {"surface_energy_J_per_m2": 1.11, "ionisation_energy_eV": 5.38, "electron_affinity_eV": 3.6, "ionisation_energy_hse06_eV": 6.02, "electron_affinity_hse06_eV": 3.36, "gap_at_face_eV": 1.67, "filled_surface_states_above_valence_top_eV": 0.11, "tensile_surface_stress_averaged_over_directions_N_per_m": 3.4, "outer_atoms_move_out_from_slab_middle_A": {"O": 0.02}, "moment_within_spheres_of_topmost_atoms_μB": {"Fe": 3.85}, "their_moment_within_spheres_in_the_crystal_μB": {"Fe": 3.91}}, "structure": {"cell": {"a": 2.89, "b": 9.626, "c": 9.823}, "sites": [["Mg", "4c", 0, 0.1142, 0.25], ["Fe", "8f", 0, 0.368, 0.0754], ["O", "4a", 0, 0, 0], ["O", "4c", 0, 0.4627, 0.25], ["O", "8f", 0, 0.2735, 0.6158]], "relaxed_in": "r²SCAN+U (U = 2.5 eV on Fe)", "starting_structure": "a calculated one from the Open Quantum Materials Database", "slab": {"atoms": 224, "thickness_A": 17.2, "surface_cell": {"a": 9.82, "b": 12.96, "gamma": 90.0}}}, "ground_state": {"method": "r²SCAN+U", "program": "dft", "energy_above_hull_meV_per_atom": 100, "magnetic_order": "antiferromagnetic"}, "notes_on_the_results": {"notes": ["The remaining notes are on the crystal's structure and ground state.", "The crystal lies 100 meV per atom above another structure of this formula, one from the Materials Project in space group P4_122."]}, "run_times": {"this_property": ["The learned potential PET-OMat, first guess at the structure, which DFT may not use (28 atoms): 10 s on 4 vCPUs (Intel Xeon).", "The learned potential PET-OMat, screening and relaxations of candidate slabs, 5 runs: from 11 s (at most 96 atoms) to 9.6 min (at most 200 atoms, 9 faces) on 16 vCPUs, summing to 16 min.", "r²SCAN+U relaxation in a fixed cell, 2 runs (spin-polarised, cell with vacuum): 34 s (56 atoms, 12 k-points, 5 steps) and 2.1 min (140 atoms, 4 k-points, 4 steps) on 16 vCPUs (AMD EPYC).", "r²SCAN+U single point (140 atoms, 6 k-points, spin-polarised, cell with vacuum): 1.8 min on 16 vCPUs (AMD EPYC).", "r²SCAN+U single point, 2 runs (28 atoms, spin-polarised): 35 s (72 k-points) and 42 s (63 k-points) on 4 vCPUs.", "r²SCAN+U single point (56 atoms, 21 k-points, spin-polarised, cell with vacuum): 4 s on one H100 GPU.", "r²SCAN+U relaxation in a fixed cell, 4 runs (spin-polarised, cell with vacuum): from 1.7 min (112 atoms, 4 k-points, 6 steps) to 5.8 min (224 atoms, 4 k-points, 5 steps) on 16 vCPUs (AMD EPYC), summing to 13 min.", "r²SCAN+U single point, 9 runs (spin-polarised): from 12 s (28 atoms, 81 k-points) to 3.9 min (224 atoms, 6 k-points, cell with vacuum) on 16 vCPUs (AMD EPYC), summing to 12 min.", "r²SCAN+U single point with band energies, 3 runs (spin-polarised, cell with vacuum): from 3.5 min (168 atoms, 9 k-points, bands at 12 k-points) to 8.3 min (224 atoms, 6 k-points, bands at 12 k-points) on 16 vCPUs (AMD EPYC), summing to 15 min.", "r²SCAN+U single point with band energies (28 atoms, 32 k-points, bands at 1 k-point, spin-polarised): 18 s on 4 vCPUs (AMD EPYC).", "HSE06 single point with band energies (28 atoms, 32 k-points, bands at 1 k-point, spin-polarised): 60 s on 16 vCPUs (AMD EPYC).", "HSE06 single point, 3 runs (spin-polarised, cell with vacuum): from 3.1 min (56 atoms, 10 k-points) to 9.5 min (112 atoms, 4 k-points) on 16 vCPUs (AMD EPYC), summing to 19 min.", "Together these used 22 vCPU-hours and 4 s of an H100.", "These runs were for 3 cuts of its faces together."]}}